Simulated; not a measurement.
{"formula": "Mg2PSe", "space_group": "R3m", "property": "band gap under pressure", "method": {"name": "r²SCAN, from cells of slightly less and more volume with the shape and atoms relaxed, at 0 K", "program": "dft", "known_error": "In our tests of r²SCAN on nine mostly stiff crystals without moments, the gap's dE/d ln V was on average 1.0 eV from the measured one and its dE/dP 7 meV per GPa, though a soft crystal's error per GPa can be many times that."}, "structure": {"cell": {"a": 3.98, "c": 34.365}, "sites": [["Mg", "3a", 0, 0, 0], ["Mg", "3a", 0, 0, 0.0933], ["Mg", "3a", 0, 0, 0.2423], ["Mg", "3a", 0, 0, 0.501], ["P", "3a", 0, 0, 0.8], ["P", "3a", 0, 0, 0.8686], ["Se", "3a", 0, 0, 0.3796], ["Se", "3a", 0, 0, 0.6218]], "relaxed_in": "r²SCAN", "starting_structure": "a calculated one from the Alexandria database"}, "values": {"gap_slope_with_pressure_meV_per_GPa": 32.0, "gap_slope_with_log_volume_eV": -2.16, "least_direct_gap_slope_with_log_volume_eV": -2.16, "hydrostatic_bulk_modulus_GPa": 67.3}, "ground_state": {"method": "r²SCAN", "program": "dft", "energy_above_hull_meV_per_atom": 93, "band_gap_eV": 0.84, "magnetic_order": "none"}, "notes_on_the_results": {"notes": ["With 2% less and more volume (steps of 0.02 in ln V), and the shape and atoms relaxed, the pressure changes by +1.40 and −1.29 GPa, which is a bulk modulus of 67.3 GPa. Each 1% of volume changes a by 0.32% and c by 0.36%.", "The r²SCAN gap changes by +42 meV when squeezed and by −44 meV when stretched, so dE/d ln V is −2.16 eV and dE/dP is 32.0 meV per GPa.", "The gap stays direct, so the least direct gap has nearly the same slope.", "The remaining notes are on the crystal's structure and ground state.", "At its size, the gap in r²SCAN is typically 20 to 40% too narrow, by our tests, and can be under half the real one."]}, "run_times": {"this_property": ["r²SCAN relaxation in a fixed cell, 5 runs (8 atoms, 338 k-points): from 7 s to 20 s (both of those: 2 steps) on 16 vCPUs, summing to 55 s.", "r²SCAN single point with band energies, 3 runs (8 atoms, 169 k-points): from 11 s (bands at 20 k-points) to 11 s (bands at 22 k-points) on 4 vCPUs (Intel Xeon), summing to 33 s.", "Together these used 17 vCPU-minutes."]}}